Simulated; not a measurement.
{"formula": "MgNiO2", "space_group": "I4_1/amd", "property": "surface energy and band edges", "of": {"face": "(1 0 1)", "termination": "NiO, with MgO at 0.94 Å beneath it as cut"}, "method": {"name": "r²SCAN+U (U = 2.4 eV on Ni) on a slab, with HSE06 for the band edges that are marked so", "program": "dft", "known_error": "Magnets with a gap are untested, and on ten faces of other crystals ionisation energies were on average 0.8 eV too low in r²SCAN and 0.4 eV off in HSE06, and up to 1.7 and 1.1 too low. No slab in those tests had a U."}, "notes": ["The slab was started in the crystal's magnetic order, and no other was tried at the face.", "The band edges are the crystal's own, and leave out the face's states in the gap.", "The moments are sizes, for each element's outermost atoms, however deep those lie. Each is within a sphere whose radius is about 0.4 of its atom's shortest bond, so a change in that bond at the face changes the value by that alone.", "The cut breaks 20.4 Ni–O (2.10 Å) and 10.2 Mg–O (2.10 Å) bonds per nm², for the two new faces together.", "With a U, the d or f electrons at a face may have several states, and no other was sought.", "The slab is bare and stoichiometric. A learned potential (PET-OMat) chose its cut and starting positions, from which r²SCAN+U relaxed it, with its middle held. A reconstruction may have been missed.", "The remaining notes are on the crystal's structure and ground state.", "In our tests on oxides of divalent Mn or Ni, the gap in r²SCAN with a U was mostly too narrow, by up to 1.8 eV.", "r²SCAN+U can choose the wrong magnetic order, or give one to a crystal that really has none."], "structure": {"origin_choice": 2, "cell": {"a": 4.191, "c": 8.371}, "sites": [["Mg", "4a", 0, 0.75, 0.125], ["Ni", "4b", 0, 0.25, 0.375], ["O", "8e", 0, 0.25, 0.1244]], "relaxed_in": "r²SCAN+U (U = 2.4 eV on Ni)", "starting_structure": "a calculated one from the Alexandria database", "slab": {"atoms": 80, "thickness_A": 18.7, "surface_cell": {"a": 5.13, "b": 7.84, "gamma": 102.6}}}, "values": {"surface_energy_J_per_m2": 1.84, "ionisation_energy_eV": 5.78, "electron_affinity_eV": 1.93, "ionisation_energy_hse06_eV": 6.25, "electron_affinity_hse06_eV": 1.25, "gap_at_face_eV": 3.07, "empty_surface_states_below_conduction_bottom_eV": 0.78, "tensile_surface_stress_averaged_over_directions_N_per_m": 1.6, "outer_atoms_move_out_from_slab_middle_A": {"O": -0.03, "Ni": -0.08}, "moment_within_spheres_of_topmost_atoms_μB": {"Ni": 1.59}, "their_moment_within_spheres_in_the_crystal_μB": {"Ni": 1.66}}, "ground_state": {"method": "r²SCAN+U", "program": "dft", "energy_above_hull_meV_per_atom": 0, "magnetic_order": "antiferromagnetic"}, "notes_on_the_results": {"notes": ["Another cut of this face gives 1.78 J/m²."]}, "run_times": {"this_property": ["The learned potential PET-OMat, first guess at the structure, which DFT may not use (16 atoms): 7 s on 4 vCPUs (AMD EPYC).", "The learned potential PET-OMat, screening and relaxations of candidate slabs, 4 runs: from 31 s (at most 96 atoms, 1 face) to 88 s (at most 200 atoms, 4 faces) on 16 vCPUs (AMD EPYC), summing to 3.9 min.", "r²SCAN+U relaxation in a fixed cell, 8 runs (spin-polarised, cell with vacuum): from 22 s (48 atoms, 9 k-points, 4 steps) to 85 s (128 atoms, 4 k-points, 3 steps) on 16 vCPUs (AMD EPYC), summing to 6.4 min.", "r²SCAN+U single point, 12 runs (spin-polarised, cell with vacuum): from 14 s (48 atoms, 6 k-points) to 2.1 min (128 atoms, 9 k-points) on 16 vCPUs (AMD EPYC), summing to 9.1 min.", "r²SCAN+U single point, 3 runs (16 atoms, spin-polarised): from 16 s (108 k-points) to 21 s (84 k-points) on 4 vCPUs (AMD EPYC), summing to 55 s.", "r²SCAN+U single point with band energies, 4 runs (spin-polarised, cell with vacuum): from 1.8 min (80 atoms, 12 k-points, bands at 29 k-points) to 4.3 min (128 atoms, 9 k-points, bands at 20 k-points) on 16 vCPUs (AMD EPYC), summing to 11 min.", "r²SCAN+U single point with band energies, 2 runs (16 atoms, bands at 1 k-point, spin-polarised): 11 s (48 k-points) and 12 s (40 k-points) on 4 vCPUs (AMD EPYC).", "HSE06 single point with band energies (16 atoms, 40 k-points, bands at 8 k-points, spin-polarised): 27 s on 16 vCPUs (AMD EPYC).", "HSE06 single point, 4 runs (spin-polarised, cell with vacuum): from 2.4 min (48 atoms, 9 k-points) to 3.8 min (80 atoms, 4 k-points) on 16 vCPUs (AMD EPYC), summing to 12 min.", "Together these used 12 vCPU-hours.", "These runs were for 4 cuts of its faces together."]}}